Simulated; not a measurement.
{"material": "amorphous Ge₃₈Sb₆Te₂₉Se₂₇", "family": "selector and phase-change alloys", "design": {"base": "Ge", "second": "Te", "second_percent": 29, "third": "Se", "third_percent": 27, "fourth": "Sb", "fourth_percent": 6}, "nominal_atomic_percent": {"Ge": 38.0, "Sb": 6.0, "Se": 27.0, "Te": 29.0}, "method": "One cell of this glass, which learned potentials quenched from the melt and DFT then relaxed. One cell's values scatter about the glass's. The melts were cooled under a load, which was chosen to bring six trial glasses near their measured densities. So fast a quench leaves more disorder than a real glass has, and the composition may really crystallise or unmix. VASP then calculated the cells in r²SCAN+rVV10 at one k-point, without spin. A cell counts as relaxed if no force is over 0.15 eV/Å. A learned potential proposes how the ions follow a strain or a field, and directions in which it slides are pinned. That can leave one cell's modulus a fifth too high. The moduli are Voigt's averages, an upper bound. Neighbours are counted within 0.4 Å of the sum of their covalent radii but not across four-membered rings, and their means are over the atoms. The mean bond length averages each kind of bond's median. The formation energy is from the elements' crystals and molecules, whose runs had their own cutoff and k-meshes, with no correction. The electrons' responses are plain r²SCAN's. The spectrum is of independent electrons on a finer mesh, with the empty bands raised by HSE06's shift. Tauc's line is fitted where α is 100,000 to 400,000 per cm. The index is at 1550 nm, from that spectrum alone. The index leaves out the defects' absorption, below the Tauc gap or under 0.25 eV in r²SCAN. A nearly gapless cell's index can be a fifth from the others'.", "check_against_measurements": {"summary": "Against measurements on chalcogenide films and glasses, this method's mean error, and its root-mean-square error in a change, were: density 3% low and 4% (32 cases, and 1 with no value); Young's modulus 14% low and 20% (32 cases); index 7% high and 11% (18 cases); dielectric constant κ 4% high and 24% (8 cases, and 2 with no value); Tauc gap 22% low and 29% (27 cases). Over amorphous materials of all sorts, they were 1% high and 2% for 50 bond lengths, and 1% high and 13% for 53 coordination numbers. Between like materials the Tauc gap did no better than predicting no change. There were too few cases to judge dielectric constant κ. No formation energy or thermal conductivity was compared.", "properties": {"density": {"bar": "met", "least_change_taken_as_resolved": "10%"}, "Young's modulus": {"bar": "missed, with an error in a change of 20%, against a bar of 13% and 44% for predicting no change", "least_change_taken_as_resolved": "22%"}, "refractive index": {"bar": "missed, with an error in a change of 11%, against a bar of 3.5% and 22% for predicting no change", "least_change_taken_as_resolved": "13%"}, "mean bond length": {"bar": "missed, with an error in a change of 2.7% among films, against a bar of 2% and 22% for predicting no change", "least_change_taken_as_resolved": "4%"}, "mean coordination number": {"bar": "missed, with an error in a change of 13% (15% among films), against a bar of 10% and 69% for predicting no change", "least_change_taken_as_resolved": "17%"}}, "failed": {"Tauc gap, between like materials": "an error in a change of 29%, against a bar of 9% and 24% for predicting no change"}}, "atoms_in_the_cell": {"Ge": 38, "Sb": 6, "Se": 27, "Te": 29}, "density_g_per_cm3": 5.215, "youngs_modulus_gpa": 27.215, "mean_coordination": 2.76, "mean_bond_length_angstrom": 2.594, "formation_energy_ev_per_atom": -0.047, "static_dielectric_constant": 24.338, "refractive_index": 4.2, "tauc_gap_ev": 0.53, "bulk_modulus_gpa": 20.585, "shear_modulus_gpa": 10.634, "electronic_dielectric_constant": 15.045, "hse06_gap_between_levels_at_gamma_ev": 0.654, "failures": [], "structure_from_the_learned_potential": {"cubic_cell_side_angstrom": 14.277, "positions_angstrom": {"Ge": [[10.777, 1.235, 5.798], [13.542, 6.198, 4.919], [11.07, 9.819, 4.01], [2.007, 4.126, 0.361], [8.354, 2.053, 12.71], [3.115, 13.709, 5.922], [6.844, 8.813, 4.221], [2.829, 7.664, 4.615], [6.195, 1.769, 5.156], [10.266, 4.492, 5.497], [1.665, 3.136, 5.419], [0.686, 7.363, 1.018], [3.978, 11.172, 0.46], [0.425, 11.437, 11.157], [12.257, 7.566, 3.089], [13.403, 5.495, 11.419], [13.842, 10.73, 1.164], [4.943, 5.069, 13.451], [3.684, 8.338, 13.348], [11.788, 13.123, 2.446], [9.411, 2.009, 2.033], [5.734, 8.181, 8.17], [0.591, 1.964, 11.194], [7.277, 10.239, 13.325], [6.287, 10.632, 10.024], [3.036, 1.731, 2.524], [7.223, 3.487, 2.065], [3.304, 9.97, 5.557], [9.652, 13.203, 5.41], [5.682, 12.34, 6.74], [12.332, 8.986, 12.196], [12.262, 3.3, 8.809], [6.126, 0.533, 11.051], [0.186, 12.627, 8.941], [10.803, 6.757, 9.014], [12.501, 14.059, 8.61], [0.698, 12.873, 0.655], [2.164, 5.466, 2.621]], "Sb": [[11.611, 10.269, 8.782], [3.422, 4.919, 7.386], [6.784, 7.617, 1.554], [10.224, 7.502, 13.033], [9.083, 7.04, 5.372], [6.51, 3.914, 9.867]], "Se": [[3.917, 2.895, 13.99], [5.288, 10.79, 4.415], [13.514, 0.277, 1.592], [0.17, 4.29, 3.672], [5.064, 5.651, 1.594], [9.139, 9.353, 0.284], [1.554, 0.823, 4.434], [11.023, 8.621, 6.182], [7.349, 14.275, 6.39], [2.829, 12.823, 1.761], [7.966, 11.621, 11.583], [13.007, 1.207, 6.74], [9.586, 2.861, 7.159], [3.578, 8.986, 1.373], [6.661, 0.539, 13.413], [1.793, 11.756, 5.193], [6.294, 11.565, 0.805], [9.49, 13.88, 2.519], [11.039, 4.832, 10.583], [0.111, 9.298, 13.621], [7.42, 3.702, 4.498], [13.837, 10.861, 7.471], [3.589, 3.82, 3.904], [12.75, 6.32, 1.036], [12.335, 5.066, 6.644], [11.566, 11.267, 0.957], [4.607, 2.376, 10.741]], "Te": [[11.941, 11.499, 11.46], [11.406, 2.765, 3.645], [2.022, 6.281, 12.892], [4.947, 12.955, 9.658], [7.569, 4.561, 12.561], [6.155, 7.894, 12.578], [4.47, 6.021, 9.822], [3.529, 9.826, 8.168], [12.363, 12.174, 4.787], [5.399, 0.545, 3.037], [0.559, 4.249, 9.508], [8.278, 6.125, 7.853], [3.448, 10.694, 12.233], [10.603, 2.006, 13.956], [8.587, 10.683, 3.616], [12.226, 1.239, 10.774], [8.881, 5.76, 1.839], [9.189, 8.3, 10.586], [1.032, 7.262, 6.535], [1.217, 13.629, 12.504], [13.551, 8.039, 10.111], [14.088, 3.16, 13.568], [5.102, 6.681, 5.814], [8.498, 1.309, 10.208], [1.899, 0.134, 8.256], [4.889, 2.369, 7.355], [7.593, 10.551, 7.605], [0.157, 9.255, 3.266], [10.203, 12.827, 8.257]]}}, "structure_relaxed_by_dft": {"cubic_cell_side_angstrom": 14.372, "positions_angstrom": {"Ge": [[10.827, 1.193, 5.801], [13.662, 6.322, 4.941], [11.02, 9.667, 4.192], [2.187, 3.451, 0.928], [8.512, 2.042, 12.767], [3.15, 13.964, 6.035], [6.787, 8.933, 4.18], [2.889, 7.872, 4.561], [6.263, 1.844, 5.192], [10.523, 4.48, 5.512], [1.356, 3.306, 5.567], [0.729, 7.445, 0.941], [4.008, 11.289, 0.394], [0.457, 11.519, 11.202], [12.627, 7.903, 3.218], [13.22, 5.588, 11.513], [13.982, 10.797, 1.09], [4.763, 5.128, 13.587], [3.599, 8.438, 13.292], [11.774, 13.066, 2.418], [9.459, 2.024, 1.952], [5.804, 8.384, 8.228], [0.694, 2.166, 11.366], [7.301, 10.212, 13.421], [6.386, 10.619, 10.121], [3.006, 1.944, 2.893], [7.141, 3.503, 1.956], [3.342, 10.172, 5.566], [9.668, 13.261, 5.429], [5.753, 12.433, 6.748], [12.42, 9.062, 12.318], [12.371, 3.364, 8.905], [6.344, 0.451, 11.046], [0.191, 12.801, 9.037], [10.743, 6.75, 8.967], [12.619, 14.219, 8.637], [0.666, 12.968, 0.678], [2.263, 5.49, 2.567]], "Sb": [[11.675, 10.418, 8.821], [3.553, 5.062, 7.444], [6.849, 7.544, 1.521], [10.319, 7.457, 13.032], [9.017, 6.824, 5.374], [6.542, 3.908, 10.02]], "Se": [[4.029, 2.844, 13.958], [5.309, 10.951, 4.328], [13.543, 0.18, 1.739], [0.089, 4.439, 3.61], [5.074, 5.606, 1.684], [9.173, 9.251, 0.263], [1.468, 0.971, 4.517], [10.89, 8.452, 6.279], [7.435, 0.04, 6.408], [2.86, 12.94, 1.712], [8.085, 11.559, 11.69], [13.094, 1.126, 6.664], [9.696, 2.916, 7.146], [3.472, 9.102, 1.238], [6.912, 0.377, 13.388], [1.837, 12.0, 5.316], [6.344, 11.57, 0.821], [9.52, 13.959, 2.486], [10.962, 4.794, 10.511], [0.206, 9.406, 13.613], [7.498, 3.707, 4.414], [13.955, 10.931, 7.63], [3.514, 3.988, 4.213], [12.661, 6.718, 1.179], [12.574, 5.056, 6.65], [11.658, 11.199, 0.915], [4.72, 2.219, 10.786]], "Te": [[12.037, 11.568, 11.453], [11.483, 2.693, 3.644], [2.097, 6.298, 13.011], [5.107, 12.967, 9.709], [7.551, 4.487, 12.738], [6.137, 7.834, 12.795], [4.421, 5.963, 9.973], [3.569, 9.972, 8.18], [12.382, 11.94, 4.735], [5.337, 0.64, 3.082], [0.497, 4.418, 9.702], [8.237, 6.067, 7.906], [3.55, 10.838, 12.216], [10.767, 1.95, 13.997], [8.711, 10.644, 3.503], [12.375, 1.351, 10.825], [8.925, 5.693, 1.824], [9.242, 8.284, 10.619], [1.057, 7.443, 6.487], [1.027, 13.743, 12.616], [13.485, 8.013, 10.197], [14.368, 3.327, 13.875], [5.169, 6.895, 5.852], [8.663, 1.401, 10.223], [1.933, 0.235, 8.417], [4.947, 2.48, 7.379], [7.613, 10.541, 7.607], [0.373, 9.487, 3.237], [10.304, 12.989, 8.265]]}}, "run_times": ["melt and quench on a learned NEP in LAMMPS, and an anneal on PET-MAD-S 1.6, 6 runs (100 atoms): 890 to 923 s each on 4 vCPUs (AMD EPYC).", "r²SCAN+rVV10 relaxation in VASP, 6 runs (100 atoms): 385 to 837 s each on 16 vCPUs (AMD EPYC, Intel Xeon).", "r²SCAN response to a field in VASP, 3 runs (100 atoms): 1,259 to 3,010 s each on 16 vCPUs (AMD EPYC, Intel Xeon).", "r²SCAN+rVV10 force constants in VASP, 3 runs (100 atoms): 415 to 658 s each on 16 vCPUs (AMD EPYC, Intel Xeon).", "r²SCAN+rVV10 elastic constants in VASP, 6 runs (100 atoms): 646 to 972 s each on 16 vCPUs (AMD EPYC, Intel Xeon).", "HSE06 levels in VASP, 4 runs (100 atoms): 211 to 248 s each on 16 vCPUs (AMD EPYC, Intel Xeon).", "r²SCAN optical spectrum in VASP, 4 runs (100 atoms): 418 to 793 s each on 16 vCPUs (AMD EPYC, Intel Xeon).", "r²SCAN response to a field in VASP, with no result: 63 s on 16 vCPUs (Intel Xeon)."]}